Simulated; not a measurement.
{"formula": "NaSr3BiO6", "space_group": "R-3c", "property": "Seebeck coefficient against doping and temperature", "of": {"carriers": "electrons"}, "method": {"name": "Boltzmann equation at a constant relaxation time, on r²SCAN's bands with spin–orbit coupling", "program": "The DFT code and BoltzTraP2 26.3.1", "known_error": "In our only tests with gaps over 1 eV in r²SCAN, on three oxides and TiCoSb, whose gaps reach 2.2 eV, it fell short of all 14 measured coefficients, typically by a third."}, "notes": ["BoltzTraP2 interpolated the bands from 88 k-points that symmetry leaves distinct, and misses further points near the edges by about 4 meV.", "Each mass is that of one parabolic band with as many electrons and the same conductivity or Seebeck coefficient.", "The values without an axis are for grains of all orientations side by side.", "While one sign of carrier conducts, the coefficient depends on how the relaxation time changes with energy, and not on its length. The second set of values has scattering in proportion to the density of states, which in doped crystals missed measurements by more, nearly always falling short, and sometimes had the wrong sign.", "The highest power factor is sought among the dopings of 10¹⁷ to 10²¹ per cm³ that give the coefficient the carriers' own sign, and leave the Fermi level within 0.5 eV of the gap.", "Doping only moves the Fermi level in the static crystal's bands, which is crude at 10²¹ per cm³. Phonon drag and polarons are left out, and whether the crystal can be so doped or so heated isn't calculated.", "The remaining notes are on the crystal's structure and ground state.", "The gap in r²SCAN is typically 20 to 30% too narrow, by our tests."], "caution": "Some of these results are doubtful; see the notes after them.", "structure": {"cell": {"a": 9.955, "c": 11.739}, "sites": [["Na", "6a", 0, 0, 0.25], ["Sr", "18e", 0.3501, 0, 0.25], ["Bi", "6b", 0, 0, 0], ["O", "36f", 0.0297, 0.1868, 0.397]], "relaxed_in": "r²SCAN", "starting_structure": "a calculated one from the Materials Project"}, "values": {"net_doping_per_cm3": [1e+18, 1e+19, 1e+20, 1e+21], "seebeck_coefficient_microvolt_per_K": {"300 K": [-402, -212, -69, null], "600 K": [-494, -299, -126, null], "900 K": [-550, -353, -170, -47]}, "seebeck_coefficient_with_scattering_by_density_of_states_microvolt_per_K": {"300 K": [-349, -165, -38, null], "600 K": [-438, -244, -78, null], "900 K": [-490, -293, -113, 11]}, "seebeck_coefficient_by_axis_microvolt_per_K": {"a": {"300 K": [-402, -212, -69, null], "600 K": [-494, -299, -127, null], "900 K": [-551, -354, -171, -49]}, "c": {"300 K": [-402, -211, -68, null], "600 K": [-493, -298, -125, null], "900 K": [-548, -352, -168, -43]}}, "conductivity_over_relaxation_time_1e18_per_ohm_m_s": {"300 K": [0.055, 0.54, 4.9, null], "600 K": [0.051, 0.5, 4.6, null], "900 K": [0.046, 0.46, 4.3, 26]}, "conductivity_over_relaxation_time_by_axis_1e18_per_ohm_m_s": {"a": {"300 K": [0.056, 0.55, 5.0, null], "600 K": [0.052, 0.52, 4.7, null], "900 K": [0.048, 0.47, 4.4, 27]}, "c": {"300 K": [0.052, 0.51, 4.6, null], "600 K": [0.048, 0.47, 4.3, null], "900 K": [0.043, 0.43, 4.0, 23]}}, "fermi_level_above_the_conduction_band_bottom_eV": {"300 K": [-0.06, 0.01, 0.15, null], "600 K": [-0.17, -0.04, 0.13, null], "900 K": [-0.31, -0.12, 0.09, 0.5]}, "conductivity_mass_in_electron_masses": {"300 K": [0.51, 0.52, 0.58, null], "600 K": [0.56, 0.56, 0.61, null], "900 K": [0.61, 0.61, 0.66, 1.1]}, "seebeck_mass_in_electron_masses": {"300 K": [0.49, 0.49, 0.51, null], "600 K": [0.5, 0.5, 0.52, null], "900 K": [0.52, 0.52, 0.53, 0.53]}, "highest_power_factor_over_relaxation_time_1e10_W_per_m_K2_s": {"300 K": 2.8, "600 K": 7.4, "900 K": 13}, "doping_at_that_power_factor_per_cm3": {"300 K": 3e+19, "600 K": 8e+19, "900 K": 1e+20}, "seebeck_coefficient_at_that_power_factor_microvolt_per_K": {"300 K": -137, "600 K": -141, "900 K": -146}, "gap_of_these_bands_eV": 2.55}, "ground_state": {"method": "r²SCAN", "program": "dft", "energy_above_hull_meV_per_atom": 0, "magnetic_order": "none"}, "notes_on_the_results": {"notes": ["The bands have a gap of 2.55 eV, against a gap of 2.52 eV without spin–orbit coupling.", "Within 0.3 eV of their bottom, the conduction bands have minima at Γ (one valley).", "A null Seebeck coefficient at one doping is where the Fermi level would lie over 0.5 eV beyond the gap, which wasn't calculated."]}, "run_times": {"this_property": ["r²SCAN+SOC single point with band energies, 3 runs (22 atoms, 32 k-points): from 17 s (bands at 16 k-points) to 88 s (bands at 89 k-points) on 16 vCPUs, summing to 2.8 min.", "BoltzTraP2, band interpolation and Boltzmann transport (22 atoms, 23 bands, 88 irreducible k-points): 7 s on 4 vCPUs (AMD EPYC).", "BoltzTraP2, band interpolation and search for valleys (22 atoms, 23 bands, 88 irreducible k-points): 3 s on 4 vCPUs (AMD EPYC).", "Together these used 45 vCPU-minutes."]}}